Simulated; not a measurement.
{"material": "amorphous Si₀.₇Mg₀.₃O₁.₇ on SiGe", "family": "amorphous insulators on silicon, germanium and other cubic channels", "design": {"channel": "SiGe", "host": "Si", "guest": "Mg", "share": 0.3, "nitrogen": 0}, "what": "one periodic stack of amorphous Si₀.₇Mg₀.₃O₁.₇ and SiGe(001), with two interfaces", "formula": "Mg15Ge44O101Si79", "method": "A stack is periodic, with two abrupt interfaces on SiGe(001), and has no native oxide, interlayer, hydrogen or fixed charge. The insulator has just enough extra anions to take the electrons of the faces' cut bonds. The channel is an unstrained, ordered cell of eight atoms, and not a random alloy. The insulator was melted and quenched between the faces by the learned potential PET-MAD, with every mass set to 25 u, under restraints that keep the channel whole, its back bonds free of anions, the anions apart and the film unpolarised. Then r²SCAN relaxed it for up to about eight steps at one k-point, with the channel's inner planes held, and lined up the two sides by the potentials at their atoms. The insulator's edges are medians over 6 cells of the glass alone, which PET-MAD quenched and r²SCAN relaxed. They are from PBE0 with 1/ε∞ of exact exchange, in one snapshot of PET-MAD's zero-point and 300 K vibrations. The channel's edges are HSE06's at r²SCAN's lattice, with the valence edge raised as spin–orbit coupling raises r²SCAN's. The code is our DFT code, but for the channel's lattice and spin–orbit shift and the glass's ε∞, which are VASP's.", "check_against_measurements": {"summary": "This method failed its check, against internal photoemission from one group on 12 channels and photoemission from seven groups on silicon. Between channels, a change in the insulator's conduction edge over the channel's valence edge was 0.68 eV off (root mean square), where 0.5 was allowed and predicting no change gives 0.70. A change of insulator was 0.69 eV off for electrons, against 0.64, and 0.87 for holes, against 0.92. Without silica, both were about twice as far off as predicting no change. Against internal photoemission, the conduction edges of insulators other than silica lay 0.5 eV too low on silicon, on average, and 0.5 eV too high on germanium. Barriers for holes were 0.7 eV too high on average, and Al₂O₃'s and HfO₂'s on silicon 0.9 to 2.3 eV too high. Nine of the alloy channels weren't compared, SiGe among them. The channel's gap, which the barrier for electrons subtracts, is unchecked, as are the density, the permittivity and the bonds.", "properties": {}}, "caveats": ["The potential feels no long-range field, and it sets where the ions near the interface end up, and so the interface's dipole. Melting eight pairs again in r²SCAN moved their mean barriers by up to 0.7 eV, and the standard errors leave that out.", "A stack has a gap if r²SCAN gives it over 0.3 eV at its one k-point. The others are averaged in, and the mean is unsound if they are the majority.", "By our own rule, a cell is partly crystallised if its cations' strongest Bragg peak is over half a perfect crystal's. Glassy ones have 0.15 to 0.4 of it, and some lie between.", "The hybrid's gaps of these glasses can miss those of real films by about 2 eV either way. Silica's is 9.9 eV against a measured 8.9 (Afanas'ev and Stesmans, 2000)."], "this_stack": {"electron_barrier_ev": 2.9, "hole_barrier_ev": 4.663, "r2scan_gap_at_one_k_point_ev": 0.788}, "mean_of_all_stacks": {"electron_barrier_ev": 2.66, "hole_barrier_ev": 4.903, "percent_with_a_gap": 100.0}, "partly_crystallised": false, "strongest_bragg_peak_of_the_cations": 0.161, "mean_atom_of_the_channel_faces": {"bonds_to_insulator_anions": 2.062, "bonds_to_insulator_cations": 0.062, "bonds_along_the_face": 0.0, "share_with_under_four_bonds": 0.125}, "largest_force_left_ev_angstrom": 0.071, "quench_ps": 13.8, "structure_from_learned_potential": {"lattice_angstrom": [[11.106, 0.0, 0.0], [0.0, 11.106, 0.0], [0.0, 0.0, 32.579]], "sites_fractional": [["Si", 0.0306, 0.0166, 0.4224], ["Ge", 0.2298, 0.229, 0.4089], ["Si", 0.0627, 0.5147, 0.4451], ["Ge", 0.2385, 0.7585, 0.4286], ["Si", 0.5118, 0.9795, 0.4288], ["Ge", 0.7617, 0.2682, 0.4228], ["Si", 0.5244, 0.5141, 0.4325], ["Ge", 0.743, 0.7151, 0.4241], ["Si", 0.1077, 0.3891, 0.3832], ["Ge", 0.3954, 0.1116, 0.3825], ["Si", 0.1206, 0.8743, 0.3795], ["Ge", 0.3851, 0.6278, 0.3895], ["Si", 0.6142, 0.3782, 0.3842], ["Ge", 0.8798, 0.1214, 0.3847], ["Si", 0.6302, 0.8666, 0.3841], ["Ge", 0.8979, 0.6048, 0.3848], ["Si", 0.9986, 0.2533, 0.341], ["Ge", 0.252, 0.9995, 0.34], ["Si", 0.9981, 0.7454, 0.3403], ["Ge", 0.2496, 0.5065, 0.3436], ["Si", 0.5035, 0.2491, 0.3407], ["Ge", 0.7475, 0.9989, 0.3419], ["Si", 0.5032, 0.7483, 0.3422], ["Ge", 0.7497, 0.5017, 0.3418], ["Si", 0.1223, 0.125, 0.2983], ["Ge", 0.3778, 0.375, 0.2983], ["Si", 0.1223, 0.625, 0.2983], ["Ge", 0.3778, 0.875, 0.2983], ["Si", 0.6223, 0.125, 0.2983], ["Ge", 0.8778, 0.375, 0.2983], ["Si", 0.6223, 0.625, 0.2983], ["Ge", 0.8778, 0.875, 0.2983], ["Si", 0.0027, 0.0, 0.2557], ["Ge", 0.2472, 0.25, 0.2557], ["Si", 0.0027, 0.5, 0.2557], ["Ge", 0.2472, 0.75, 0.2557], ["Si", 0.5027, 0.0, 0.2557], ["Ge", 0.7472, 0.25, 0.2557], ["Si", 0.5027, 0.5, 0.2557], ["Ge", 0.7472, 0.75, 0.2557], ["Si", 0.1223, 0.375, 0.2131], ["Ge", 0.3778, 0.125, 0.2131], ["Si", 0.1223, 0.875, 0.2131], ["Ge", 0.3778, 0.625, 0.2131], ["Si", 0.6223, 0.375, 0.2131], ["Ge", 0.8778, 0.125, 0.2131], ["Si", 0.6223, 0.875, 0.2131], ["Ge", 0.8778, 0.625, 0.2131], ["Si", 0.0027, 0.25, 0.1704], ["Ge", 0.2472, 0.0, 0.1704], ["Si", 0.0027, 0.75, 0.1704], ["Ge", 0.2472, 0.5, 0.1704], ["Si", 0.5027, 0.25, 0.1704], ["Ge", 0.7472, 0.0, 0.1704], ["Si", 0.5027, 0.75, 0.1704], ["Ge", 0.7472, 0.5, 0.1704], ["Si", 0.1223, 0.125, 0.1278], ["Ge", 0.3778, 0.375, 0.1278], ["Si", 0.1223, 0.625, 0.1278], ["Ge", 0.3778, 0.875, 0.1278], ["Si", 0.6223, 0.125, 0.1278], ["Ge", 0.8778, 0.375, 0.1278], ["Si", 0.6223, 0.625, 0.1278], ["Ge", 0.8778, 0.875, 0.1278], ["Si", 0.0076, 0.9988, 0.0835], ["Ge", 0.247, 0.2518, 0.0833], ["Si", 0.0004, 0.506, 0.0865], ["Ge", 0.2453, 0.7512, 0.0848], ["Si", 0.5011, 0.0081, 0.0864], ["Ge", 0.7482, 0.2447, 0.0829], ["Si", 0.4966, 0.506, 0.0857], ["Ge", 0.7503, 0.7466, 0.0857], ["Si", 0.1267, 0.3941, 0.0437], ["Ge", 0.3832, 0.1308, 0.0413], ["Si", 0.11, 0.8586, 0.041], ["Ge", 0.3892, 0.6416, 0.0406], ["Si", 0.608, 0.3758, 0.0452], ["Ge", 0.8939, 0.1301, 0.0376], ["Si", 0.6284, 0.8839, 0.048], ["Ge", 0.9014, 0.6494, 0.0413], ["Si", 0.9771, 0.3104, 0.002], ["Ge", 0.2641, 0.9765, 0.0067], ["Si", 0.9969, 0.7505, 0.9745], ["Ge", 0.232, 0.5444, 0.9996], ["Si", 0.5005, 0.2572, 0.9961], ["Ge", 0.786, 0.9574, 0.0027], ["Si", 0.4938, 0.7966, 0.0021], ["Ge", 0.7529, 0.5049, 0.0143], ["O", 0.5991, 0.1954, 0.9692], ["O", 0.7052, 0.9804, 0.9522], ["O", 0.1165, 0.9295, 0.7454], ["Si", 0.0142, 0.1747, 0.7717], ["Si", 0.1407, 0.5793, 0.6967], ["O", 0.4802, 0.4584, 0.4765], ["Mg", 0.4075, 0.0159, 0.5889], ["Mg", 0.6041, 0.7866, 0.7676], ["O", 0.1453, 0.5294, 0.6501], ["Mg", 0.8124, 0.7357, 0.6498], ["O", 0.4755, 0.1685, 0.6167], ["Si", 0.5623, 0.1102, 0.508], ["O", 0.5466, 0.3616, 0.7709], ["O", 0.6829, 0.4833, 0.586], ["Mg", 0.0862, 0.5238, 0.9271], ["Si", 0.3435, 0.8193, 0.6584], ["O", 0.9925, 0.9529, 0.4656], ["O", 0.8873, 0.7511, 0.7759], ["Si", 0.197, 0.3199, 0.4952], ["O", 0.7961, 0.755, 0.4747], ["O", 0.131, 0.1182, 0.4317], ["O", 0.7617, 0.7917, 0.9103], ["O", 0.8696, 0.5164, 0.7719], ["Mg", 0.4557, 0.3553, 0.8287], ["O", 0.9949, 0.9269, 0.68], ["Si", 0.8216, 0.2617, 0.6604], ["O", 0.1128, 0.6378, 0.9769], ["O", 0.0232, 0.3294, 0.9542], ["Si", 0.1377, 0.1128, 0.5537], ["Si", 0.3861, 0.418, 0.9287], ["Si", 0.6486, 0.8601, 0.9299], ["O", 0.5955, 0.459, 0.8456], ["O", 0.6843, 0.6327, 0.7598], ["O", 0.9393, 0.6519, 0.9351], ["Mg", 0.5711, 0.7807, 0.6123], ["Si", 0.993, 0.4409, 0.7635], ["O", 0.1932, 0.9498, 0.8193], ["O", 0.2759, 0.303, 0.4545], ["Si", 0.6451, 0.9293, 0.6928], ["O", 0.8365, 0.2416, 0.9087], ["O", 0.7007, 0.2442, 0.6298], ["O", 0.2099, 0.0366, 0.9596], ["Si", 0.238, 0.9439, 0.7728], ["O", 0.4754, 0.2214, 0.4908], ["Si", 0.7785, 0.593, 0.5838], ["Mg", 0.3627, 0.2704, 0.5861], ["O", 0.0354, 0.1637, 0.5848], ["O", 0.0714, 0.2537, 0.8828], ["O", 0.4757, 0.0134, 0.5318], ["O", 0.0383, 0.486, 0.717], ["O", 0.4127, 0.7162, 0.6862], ["O", 0.868, 0.1257, 0.668], ["O", 0.2459, 0.9013, 0.6829], ["Si", 0.9436, 0.7576, 0.8217], ["O", 0.5107, 0.3599, 0.554], ["O", 0.476, 0.4875, 0.7068], ["O", 0.402, 0.3298, 0.9685], ["O", 0.5554, 0.6735, 0.877], ["Si", 0.6007, 0.5398, 0.8873], ["Si", 0.2061, 0.4843, 0.6063], ["O", 0.6679, 0.825, 0.6592], ["Mg", 0.6991, 0.3034, 0.5677], ["Si", 0.894, 0.6804, 0.5007], ["Mg", 0.6669, 0.4798, 0.789], ["O", 0.1343, 0.5071, 0.8704], ["O", 0.9596, 0.8945, 0.8364], ["O", 0.5804, 0.7713, 0.9623], ["Si", 0.9899, 0.3029, 0.589], ["O", 0.2022, 0.8412, 0.4781], ["Mg", 0.7166, 0.1494, 0.9325], ["O", 0.5479, 0.2735, 0.6891], ["O", 0.852, 0.6472, 0.701], ["O", 0.4388, 0.894, 0.6314], ["O", 0.8207, 0.3414, 0.4632], ["O", 0.2686, 0.1205, 0.5745], ["Si", 0.2861, 0.2057, 0.7666], ["Si", 0.3589, 0.7193, 0.7977], ["O", 0.6704, 0.1631, 0.5333], ["O", 0.356, 0.2843, 0.7323], ["O", 0.8753, 0.6722, 0.855], ["O", 0.4516, 0.6538, 0.7648], ["O", 0.1584, 0.6212, 0.4433], ["O", 0.8849, 0.3329, 0.5567], ["Si", 0.9765, 0.2289, 0.9174], ["O", 0.1035, 0.4742, 0.7937], ["Si", 0.0913, 0.9949, 0.9345], ["Mg", 0.3623, 0.8975, 0.5052], ["O", 0.9989, 0.7702, 0.5168], ["O", 0.802, 0.3587, 0.6951], ["Si", 0.0683, 0.9917, 0.8397], ["O", 0.0778, 0.6993, 0.8198], ["Mg", 0.8958, 0.4908, 0.671], ["O", 0.2629, 0.567, 0.7228], ["O", 0.9456, 0.57, 0.4715], ["O", 0.3357, 0.4217, 0.6141], ["Si", 0.1137, 0.8654, 0.7008], ["Si", 0.8973, 0.0221, 0.7009], ["Mg", 0.5037, 0.4933, 0.5937], ["O", 0.5971, 0.0496, 0.4621], ["O", 0.2961, 0.8119, 0.7665], ["O", 0.098, 0.719, 0.6995], ["O", 0.1454, 0.2081, 0.7538], ["O", 0.5136, 0.4901, 0.9239], ["O", 0.3057, 0.3624, 0.5259], ["O", 0.2678, 0.4967, 0.9459], ["O", 0.287, 0.6078, 0.818], ["O", 0.1089, 0.9781, 0.5363], ["O", 0.9403, 0.0898, 0.7417], ["Si", 0.4483, 0.3525, 0.5093], ["Si", 0.3171, 0.7054, 0.5834], ["O", 0.7377, 0.5525, 0.9059], ["O", 0.1122, 0.004, 0.886], ["Si", 0.5541, 0.8044, 0.8545], ["O", 0.3597, 0.3613, 0.8843], ["O", 0.3074, 0.2685, 0.8111], ["O", 0.4547, 0.6575, 0.5922], ["O", 0.932, 0.3263, 0.6343], ["O", 0.6158, 0.0556, 0.6697], ["O", 0.0231, 0.1125, 0.8163], ["Mg", 0.2015, 0.3282, 0.8581], ["O", 0.5541, 0.8965, 0.7279], ["O", 0.9495, 0.3059, 0.7729], ["O", 0.9868, 0.096, 0.9424], ["O", 0.5596, 0.9013, 0.893], ["O", 0.3827, 0.8795, 0.9872], ["Si", 0.5765, 0.1823, 0.6515], ["O", 0.2575, 0.7452, 0.6273], ["O", 0.8682, 0.8277, 0.9863], ["O", 0.2271, 0.5915, 0.5726], ["O", 0.0897, 0.4175, 0.4851], ["O", 0.1086, 0.3903, 0.586], ["O", 0.3206, 0.0615, 0.7641], ["O", 0.06, 0.8558, 0.9457], ["O", 0.8461, 0.5895, 0.5372], ["O", 0.8761, 0.5874, 0.6212], ["O", 0.6539, 0.8254, 0.8214], ["Si", 0.8284, 0.6669, 0.902], ["Mg", 0.9047, 0.4205, 0.5069], ["Si", 0.4034, 0.6078, 0.7188], ["O", 0.1314, 0.2045, 0.5142], ["Si", 0.8243, 0.6445, 0.749], ["O", 0.63, 0.6101, 0.442], ["O", 0.4139, 0.8923, 0.449], ["O", 0.4224, 0.802, 0.8316], ["O", 0.851, 0.3823, 0.0025], ["Si", 0.1466, 0.5746, 0.8274], ["O", 0.7212, 0.7244, 0.5898], ["Si", 0.4857, 0.3493, 0.7256], ["O", 0.324, 0.8176, 0.5537], ["O", 0.7816, 0.9443, 0.7126], ["Si", 0.0755, 0.8846, 0.4999]]}, "structure_after_r2scan": {"lattice_angstrom": [[11.106, 0.0, 0.0], [0.0, 11.106, 0.0], [0.0, 0.0, 32.579]], "sites_fractional": [["Si", 0.032, 0.0159, 0.421], ["Ge", 0.2331, 0.2233, 0.4081], ["Si", 0.0505, 0.5162, 0.4398], ["Ge", 0.2309, 0.7545, 0.4264], ["Si", 0.5101, 0.9753, 0.4279], ["Ge", 0.7632, 0.2724, 0.4209], ["Si", 0.525, 0.5134, 0.4306], ["Ge", 0.7417, 0.716, 0.424], ["Si", 0.1128, 0.3807, 0.3825], ["Ge", 0.3975, 0.1099, 0.3827], ["Si", 0.1191, 0.8731, 0.3782], ["Ge", 0.3826, 0.6285, 0.3899], ["Si", 0.6133, 0.3766, 0.383], ["Ge", 0.8799, 0.1221, 0.3846], ["Si", 0.6312, 0.8647, 0.3841], ["Ge", 0.8972, 0.6069, 0.3858], ["Si", 0.9986, 0.2526, 0.3402], ["Ge", 0.2522, 0.9992, 0.3397], ["Si", 0.9963, 0.7441, 0.3397], ["Ge", 0.2494, 0.5049, 0.3431], ["Si", 0.5022, 0.2474, 0.3399], ["Ge", 0.7474, 0.9984, 0.3417], ["Si", 0.5024, 0.7479, 0.342], ["Ge", 0.7507, 0.501, 0.3417], ["Si", 0.1223, 0.125, 0.2983], ["Ge", 0.3778, 0.375, 0.2983], ["Si", 0.1223, 0.625, 0.2983], ["Ge", 0.3778, 0.875, 0.2983], ["Si", 0.6223, 0.125, 0.2983], ["Ge", 0.8778, 0.375, 0.2983], ["Si", 0.6223, 0.625, 0.2983], ["Ge", 0.8778, 0.875, 0.2983], ["Si", 0.0027, 0.0, 0.2557], ["Ge", 0.2472, 0.25, 0.2557], ["Si", 0.0027, 0.5, 0.2557], ["Ge", 0.2472, 0.75, 0.2557], ["Si", 0.5027, 0.0, 0.2557], ["Ge", 0.7472, 0.25, 0.2557], ["Si", 0.5027, 0.5, 0.2557], ["Ge", 0.7472, 0.75, 0.2557], ["Si", 0.1223, 0.375, 0.2131], ["Ge", 0.3778, 0.125, 0.2131], ["Si", 0.1223, 0.875, 0.2131], ["Ge", 0.3778, 0.625, 0.2131], ["Si", 0.6223, 0.375, 0.2131], ["Ge", 0.8778, 0.125, 0.2131], ["Si", 0.6223, 0.875, 0.2131], ["Ge", 0.8778, 0.625, 0.2131], ["Si", 0.0027, 0.25, 0.1704], ["Ge", 0.2472, 0.0, 0.1704], ["Si", 0.0027, 0.75, 0.1704], ["Ge", 0.2472, 0.5, 0.1704], ["Si", 0.5027, 0.25, 0.1704], ["Ge", 0.7472, 0.0, 0.1704], ["Si", 0.5027, 0.75, 0.1704], ["Ge", 0.7472, 0.5, 0.1704], ["Si", 0.1223, 0.125, 0.1278], ["Ge", 0.3778, 0.375, 0.1278], ["Si", 0.1223, 0.625, 0.1278], ["Ge", 0.3778, 0.875, 0.1278], ["Si", 0.6223, 0.125, 0.1278], ["Ge", 0.8778, 0.375, 0.1278], ["Si", 0.6223, 0.625, 0.1278], ["Ge", 0.8778, 0.875, 0.1278], ["Si", 0.0073, 0.9972, 0.0836], ["Ge", 0.2484, 0.2506, 0.0839], ["Si", 0.0007, 0.5045, 0.0863], ["Ge", 0.2462, 0.7498, 0.0843], ["Si", 0.5011, 0.0077, 0.0862], ["Ge", 0.7486, 0.2428, 0.0834], ["Si", 0.4974, 0.5039, 0.0859], ["Ge", 0.7511, 0.7457, 0.0863], ["Si", 0.1249, 0.3879, 0.0436], ["Ge", 0.3817, 0.1291, 0.0403], ["Si", 0.1114, 0.8586, 0.04], ["Ge", 0.3894, 0.6363, 0.04], ["Si", 0.6039, 0.3691, 0.0453], ["Ge", 0.8906, 0.1261, 0.0376], ["Si", 0.6266, 0.8799, 0.0484], ["Ge", 0.8976, 0.6456, 0.0409], ["Si", 0.9778, 0.3002, 0.0024], ["Ge", 0.2641, 0.9754, 0.0058], ["Si", 0.0026, 0.7525, 0.9782], ["Ge", 0.2317, 0.5373, 0.0007], ["Si", 0.4994, 0.2542, 0.9957], ["Ge", 0.7832, 0.9541, 0.0037], ["Si", 0.4918, 0.7933, 0.0026], ["Ge", 0.7679, 0.4836, 0.024], ["O", 0.5969, 0.1944, 0.9676], ["O", 0.7031, 0.976, 0.9528], ["O", 0.1173, 0.925, 0.7456], ["Si", 0.0171, 0.1715, 0.7706], ["Si", 0.1403, 0.5765, 0.6953], ["O", 0.4806, 0.4551, 0.4744], ["Mg", 0.4004, 0.0107, 0.5869], ["Mg", 0.6065, 0.7851, 0.7685], ["O", 0.1427, 0.5272, 0.6488], ["Mg", 0.8067, 0.7275, 0.6493], ["O", 0.4731, 0.1651, 0.6163], ["Si", 0.5572, 0.1073, 0.5066], ["O", 0.5472, 0.3606, 0.77], ["O", 0.6777, 0.4796, 0.5842], ["Mg", 0.1023, 0.5546, 0.9244], ["Si", 0.3439, 0.8178, 0.6584], ["O", 0.9914, 0.9492, 0.4635], ["O", 0.8914, 0.7429, 0.7754], ["Si", 0.1918, 0.325, 0.4924], ["O", 0.7901, 0.7561, 0.4754], ["O", 0.1366, 0.1118, 0.432], ["O", 0.7614, 0.7864, 0.9117], ["O", 0.8681, 0.5095, 0.7707], ["Mg", 0.4555, 0.354, 0.8286], ["O", 0.9966, 0.9246, 0.6798], ["Si", 0.821, 0.2554, 0.6588], ["O", 0.1174, 0.6377, 0.9788], ["O", 0.0337, 0.2996, 0.9566], ["Si", 0.136, 0.1152, 0.5509], ["Si", 0.3884, 0.4175, 0.9291], ["Si", 0.6478, 0.8553, 0.9307], ["O", 0.5991, 0.4514, 0.846], ["O", 0.6845, 0.6298, 0.7607], ["O", 0.9445, 0.6521, 0.9354], ["Mg", 0.5684, 0.7797, 0.6124], ["Si", 0.9935, 0.4376, 0.7623], ["O", 0.1966, 0.9465, 0.8187], ["O", 0.2743, 0.3052, 0.4528], ["Si", 0.645, 0.9277, 0.6933], ["O", 0.8403, 0.2374, 0.909], ["O", 0.6993, 0.2391, 0.6286], ["O", 0.2093, 0.0338, 0.9584], ["Si", 0.2403, 0.9407, 0.7722], ["O", 0.4674, 0.2172, 0.4898], ["Si", 0.7749, 0.588, 0.5832], ["Mg", 0.3633, 0.2682, 0.5847], ["O", 0.033, 0.1636, 0.5824], ["O", 0.0748, 0.2393, 0.8829], ["O", 0.4717, 0.01, 0.5306], ["O", 0.0384, 0.4825, 0.7159], ["O", 0.4156, 0.7141, 0.6853], ["O", 0.8675, 0.1193, 0.6658], ["O", 0.2465, 0.8985, 0.6834], ["Si", 0.9454, 0.7542, 0.8215], ["O", 0.5044, 0.3568, 0.5518], ["O", 0.4762, 0.4846, 0.7054], ["O", 0.4003, 0.3295, 0.969], ["O", 0.557, 0.666, 0.8755], ["Si", 0.6049, 0.5342, 0.8874], ["Si", 0.2025, 0.4841, 0.6044], ["O", 0.6655, 0.822, 0.6599], ["Mg", 0.6952, 0.3008, 0.5656], ["Si", 0.89, 0.6818, 0.5006], ["Mg", 0.6703, 0.4742, 0.7893], ["O", 0.1385, 0.5033, 0.869], ["O", 0.9603, 0.8928, 0.8342], ["O", 0.5785, 0.7665, 0.9628], ["Si", 0.9869, 0.3024, 0.5869], ["O", 0.1991, 0.8344, 0.4774], ["Mg", 0.7229, 0.146, 0.9346], ["O", 0.5481, 0.2716, 0.6881], ["O", 0.8487, 0.6401, 0.7006], ["O", 0.4374, 0.8935, 0.6312], ["O", 0.8161, 0.3455, 0.4623], ["O", 0.266, 0.1221, 0.5724], ["Si", 0.288, 0.203, 0.7663], ["Si", 0.362, 0.7158, 0.7965], ["O", 0.6653, 0.1613, 0.5318], ["O", 0.3574, 0.2816, 0.7318], ["O", 0.8781, 0.6715, 0.8555], ["O", 0.4523, 0.6492, 0.7634], ["O", 0.1533, 0.6179, 0.4408], ["O", 0.8814, 0.3333, 0.555], ["Si", 0.9795, 0.2162, 0.9177], ["O", 0.1033, 0.4756, 0.7918], ["Si", 0.0923, 0.9858, 0.9336], ["Mg", 0.3587, 0.8934, 0.5039], ["O", 0.9943, 0.7724, 0.5169], ["O", 0.8041, 0.3503, 0.6944], ["Si", 0.0709, 0.9877, 0.8389], ["O", 0.0808, 0.6978, 0.8206], ["Mg", 0.8947, 0.4841, 0.6701], ["O", 0.2631, 0.5648, 0.7211], ["O", 0.9416, 0.5735, 0.4712], ["O", 0.3319, 0.4211, 0.6118], ["Si", 0.1139, 0.8621, 0.7009], ["Si", 0.898, 0.0195, 0.6999], ["Mg", 0.4986, 0.4931, 0.5902], ["O", 0.5943, 0.0468, 0.4612], ["O", 0.2987, 0.8091, 0.7658], ["O", 0.0967, 0.7159, 0.6991], ["O", 0.1479, 0.205, 0.7525], ["O", 0.5176, 0.4865, 0.9243], ["O", 0.3001, 0.3688, 0.5233], ["O", 0.2719, 0.5006, 0.9454], ["O", 0.2895, 0.6049, 0.8168], ["O", 0.1083, 0.9802, 0.5337], ["O", 0.9424, 0.0894, 0.74], ["Si", 0.4419, 0.3505, 0.5068], ["Si", 0.3133, 0.7072, 0.583], ["O", 0.7417, 0.5489, 0.9056], ["O", 0.1146, 0.9914, 0.8852], ["Si", 0.559, 0.7985, 0.8544], ["O", 0.3617, 0.3599, 0.8846], ["O", 0.3082, 0.2652, 0.8109], ["O", 0.4511, 0.6585, 0.5906], ["O", 0.9304, 0.3214, 0.6326], ["O", 0.6145, 0.0532, 0.6699], ["O", 0.0265, 0.1084, 0.815], ["Mg", 0.2034, 0.3213, 0.8602], ["O", 0.5557, 0.8958, 0.7291], ["O", 0.9531, 0.3026, 0.7725], ["O", 0.9805, 0.0784, 0.9401], ["O", 0.5598, 0.8939, 0.8932], ["O", 0.3823, 0.8768, 0.9869], ["Si", 0.5751, 0.1788, 0.6507], ["O", 0.2568, 0.7434, 0.6278], ["O", 0.8719, 0.8302, 0.9869], ["O", 0.2229, 0.5943, 0.5719], ["O", 0.0816, 0.417, 0.4809], ["O", 0.1037, 0.3923, 0.584], ["O", 0.3225, 0.0587, 0.7634], ["O", 0.0673, 0.8468, 0.9455], ["O", 0.8429, 0.5904, 0.5371], ["O", 0.8716, 0.5791, 0.6206], ["O", 0.6606, 0.822, 0.8222], ["Si", 0.8322, 0.664, 0.9029], ["Mg", 0.9044, 0.4223, 0.5052], ["Si", 0.4039, 0.6049, 0.7176], ["O", 0.1287, 0.2087, 0.5123], ["Si", 0.8237, 0.6389, 0.7487], ["O", 0.6316, 0.607, 0.4413], ["O", 0.4125, 0.8881, 0.4483], ["O", 0.4295, 0.7975, 0.8297], ["O", 0.8543, 0.3773, 0.9967], ["Si", 0.1491, 0.5719, 0.8262], ["O", 0.7173, 0.7186, 0.5911], ["Si", 0.4866, 0.3472, 0.7247], ["O", 0.3186, 0.8234, 0.5549], ["O", 0.7823, 0.9428, 0.7126], ["Si", 0.0732, 0.8831, 0.4984]]}, "definitions": "The barrier for holes is the channel's valence edge less the insulator's, and that for electrons is the insulator's conduction edge less the channel's. By our own rule, the glass's valence edge passes over one filled level for every 20 anions, which in oxides usually puts it 0.2 to 0.7 eV under the highest, and with nitrogen can put it further. Its conduction edge passes over up to as many empty levels that are spread over fewer than ten atoms.", "run_times": ["r²SCAN and HSE06 on the channel's crystal in our DFT code (8 atoms): 40 s on 16 vCPUs (AMD EPYC).", "melt, quench and vibrations of the glass with PET-MAD, 6 runs (119 atoms): 2,478 to 2,575 s each on 4 vCPUs (AMD EPYC).", "r²SCAN relaxation of the glass in our DFT code, 6 runs (119 atoms): 84 to 289 s each on 16 vCPUs (AMD EPYC).", "levels of the glass in our DFT code, once with HSE06 and twice with dielectric-dependent PBE0, 6 runs (119 atoms): 257 to 471 s each on 16 vCPUs (AMD EPYC, Intel Xeon).", "melt and quench of the insulator on the channel with PET-MAD, 10 runs (239 atoms): 712 to 1,628 s each on 16 vCPUs (AMD EPYC, Intel Xeon).", "r²SCAN relaxation of the stack in our DFT code, 10 runs (239 atoms): 138 to 617 s each on 16 vCPUs (AMD EPYC, Intel Xeon)."]}